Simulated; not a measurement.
{"title": "Br₂ breaking the Ge–Ge back bond of (*Ge)₃GeF, on Ge(111), with one F on each top Ge atom", "sort": "cleavage of a back bond", "process": "chemical etching, by neutral molecules or atoms in a vacuum, with no ions, light or solvent", "equation": "(*Ge)₃GeF + Br₂(g) → (*Ge)₂GeBrF + *GeBr", "notation": "A star marks an atom that is bound to the rest of the solid, a dot a dangling bond, and (g) one molecule or atom in the gas.", "surface": "Ge(111), with one F on each top Ge atom. It was made from the H-ended face, with F in place of each H.", "molecules": ["Br₂, bromine"], "series": [{"series": "A molecule breaks one of a surface atom's bonds (the proton's relay: none; the surface: Ge(111), with one F on each top Ge atom; the site: 1; the bond: to *Ge (a back bond); the atom's end groups: F; the atom's bonds to the solid: 3)", "what_changes": "the etchant", "here": "Br₂"}, {"series": "A molecule breaks one of a surface atom's bonds (the etchant: Br₂; the proton's relay: none; the atom's end groups: F; the atom's bonds to the solid: 3; the kind of bond: one to the solid)", "what_changes": "the surface and its site", "here": "Ge(111), with one F on each top Ge atom; site 1; (*Ge)₃GeF; bond to *Ge (a back bond)"}, {"series": "A molecule breaks one of a surface atom's bonds (the etchant: Br₂; the proton's relay: none; the surface: Ge(111), with one F on each top Ge atom; the site: 1; the atom's end groups at first: F; the kind of bond: one to the solid; the earlier steps' gas: F₂)", "what_changes": "the number of earlier steps on that atom", "here": "0, (*Ge)₃GeF, bond to *Ge (a back bond)"}], "method": {"slab": "The slab was cut from the bulk crystal, with 3 bilayers and an H-capped back. The lowest bilayer and its H are held. For this record DFT relaxed all but the 27 held atoms of the slab's 72 (Ge₅₄H₉F₉), in a periodic cell of 12.00 by 12.00 Å at 120° (1.25 nm²) that is 27.5 Å high.", "dft": "Plane-wave PAW DFT, with a cutoff of 570 eV (around which the plane waves fade out), a 2×2 mesh of k-points shifted from Γ by 0.5 and 0.5 of a step, Gaussian smearing of 0.01 eV and a dipole correction. Each gas is one molecule in a box, at the same cutoff. Structures were converged on r²SCAN+rVV10's own forces, to 0.03 eV/Å unless a doubt says otherwise, by our optimiser, in which a learned potential only chooses the next point. Each energy is then a single point with a search for lower electronic states, magnetic ones included. The values in HSE06-D3(BJ), rev-vdW-DF2, RPBE and ωB97M-V are such single points on r²SCAN+rVV10's structures, and not those methods' own minima or saddles. RPBE has no dispersion term, so can put a state that dispersion binds, as it does a large adsorbed molecule, far too high.", "search": "Paths were searched with the potential PET-MAD (PET-MAD-S 1.6, learned from r²SCAN without spin), with D3(BJ) added. From 3 choices of reacting atoms it relaxed 98 poses with the bonds half made, tried to climb from 6 of them to saddles, and drove the bonds from 26 other starts, and found 21 paths, repeats included. 3 of the lowest paths were then tried in DFT. A path, or another reaction altogether, may exist. Beside those counts, a second search from 24 new starts, with another learned potential, offered DFT no further path. Paths that begin after some other reaction were refused. That was so for 6 of the first search's tries, so another reaction may come first. Products with no other broken bond were also sought from every side of the bond. A further try sought open lines along which to lead the etchant to the bond, but none looked promising in PET-MAD, so DFT followed none.", "zero_point_terms": "They are harmonic, from the vibrations of 10 atoms at and around the reacting bonds, with all the others held.", "warnings": "The optimiser's points go through the program's interface for dynamics, which can warn of a trajectory's energy whenever the search jumps to an unrelated structure. A real change of electronic state at a given structure shows against its single point, and is then listed as a doubt."}, "known_errors": ["Where 17 saddles from the same search were set against experiments, mostly for small molecules on silicon and metals, r²SCAN+rVV10's energy from the gas was off by 0.38 eV on average (70% of their mean size), and too low in 16. Against seven measured activation energies of eliminations from silanes, halodisilanes and germanes in the gas, r²SCAN+rVV10 with zero-point terms was off by 0.18 eV on average (8%), and missed our mark on the changes between like reactions (0.28 eV off, or about 100% of their mean size). On those molecules ωB97M-V (7%) and CCSD(T) (5%) met our marks. The highest step of one atom's removal didn't predict the measured activation energies of eight whole etches of Si and SiO₂, and missed our mark. Three of those, all by halogens or their atoms, had a stage for which no path to a stable product was found, and the other five were off by 0.8 eV on average (about 80%).", "In a random 44 steps with a whole barrier, a harder search from another seed moved that by a mean 0.04 eV (3%), and lowered no highest saddle by over 0.05 eV, but in two it found only a barrier 0.3 or 0.5 eV (5 or 48%) higher. Of eight with a partial or stray path, it lowered one by 1.05 eV (75% of those barriers' mean). Of 11 with no barrier, it gave a saddle in one. ", "Energies are electronic ones, extrapolated to no smearing, with no zero-point, thermal or entropy terms and no spin–orbit coupling. They hold for this slab and coverage, and the slab's size wasn't varied for this case."], "doubts": ["In this step both of the molecule's halves form new bonds. A step in which one atom is taken and the rest escapes as a radical wasn't searched, and may be easier.", "Some of these results are doubtful; see the notes after them."], "reacting_bonds": {"mechanism_searched": "The reacting Ge atom gains Br, and the Ge atom from which it parts gains Br.", "where_the_product's_search_began": "directly", "bonds_to_form": ["Ge46–Br73", "Ge39–Br74"], "bonds_to_break": ["Br73–Br74", "Ge46–Ge39"]}, "outcome": "No path for this step was found, so the barrier is unknown. The search ended thus: “The etchant had already reacted where the path began.” The product is the lowest that a separate search with the potential found, relaxed by DFT.", "values": [{"quantity": "barrier", "definition": "No path was found.", "eV": null}, {"quantity": "adsorption energy", "definition": "The energy of the adsorbed complex less that of the reactants apart. It's negative where the gas binds, before it reacts. Only places near the reacting sites were searched.", "eV": {"r²SCAN+rVV10": -0.34, "HSE06-D3(BJ)": -0.27, "rev-vdW-DF2": -0.23, "RPBE": 0.56}, "agreement": "The slab's 3 methods with dispersion agree on the sign, and span 0.11 eV, or 32% of r²SCAN+rVV10's value. RPBE, without dispersion, has the opposite sign to r²SCAN+rVV10.", "zero_point_term_to_add_eV": {"r²SCAN+rVV10": 0.02}}, {"quantity": "reaction energy, with further reactions", "definition": "The energy of the surface after the step less that of the reactants apart. It's negative where the step releases energy. It isn't that of the equation as written, since other bonds have changed too (in the surface after the step, Ge30–Ge39 parted).", "eV": {"r²SCAN+rVV10": -0.63, "HSE06-D3(BJ)": -0.33, "rev-vdW-DF2": -0.66, "RPBE": 0.17}, "agreement": "The slab's 3 methods with dispersion agree on the sign, and span 0.33 eV, or 52% of r²SCAN+rVV10's value. RPBE, without dispersion, has the opposite sign to r²SCAN+rVV10.", "zero_point_term_to_add_eV": {"r²SCAN+rVV10": 0.01}}], "states": {"about": "All of these are r²SCAN+rVV10's, unless a key names another method. An atom's number is its place in the cell, and a bonded neighbour is any atom within about 1.3 times the sum of the covalent radii, which at a saddle can be a mere contact. Energies count from the surface before the step, with any arriving gas far away. Bader's charges are left out where their basins were doubtful, and on a slab with covalent bonds between like atoms, where their signs can mislead. Löwdin's are on another scale, and are too positive by the electrons that their orbitals miss, as their mean shows. A slab's gap and edges are those of the whole thin slab at its k-points, surface states and underside included, so they aren't the material's own. Those points omit Γ, so they can overstate even the slab's gap, and serve only to compare states. Where a molecule has no bound empty level, its LUMO is a state of its box. The dipole is the whole cell's, and is positive where its positive end is on top.", "in_order": [{"state": "the surface before the step", "is": "a minimum", "lengths_Å": {"Ge46–Ge39": 2.43}, "bonded_neighbours_Å": {"Ge39": "Ge54 2.43, Ge46 2.43, Ge48 2.43, Ge30 2.45", "Ge46": "F64 1.73, Ge40 2.43, Ge39 2.43, Ge37 2.43"}, "loewdin_charges_e": {"Ge39": -0.07, "Ge46": 0.65, "mean of all atoms": 0.03}, "gap_eV": {"r²SCAN+rVV10": 1.37, "HSE06-D3(BJ)": 1.73}, "band_edges_from_the_vacuum_eV": {"r²SCAN+rVV10": {"highest_filled": -7.38, "lowest_empty": -6.01}, "HSE06-D3(BJ)": {"highest_filled": -7.7, "lowest_empty": -5.97}}, "dipole_e_Å": -1.93}, {"state": "the arriving gas", "is": "a molecule of Br₂", "lengths_Å": {"Br73–Br74": 2.29}, "bonded_neighbours_Å": {"Br73": "Br74 2.29", "Br74": "Br73 2.29"}, "loewdin_charges_e": {"Br73": 0.03, "Br74": 0.03, "mean of all atoms": 0.03}, "homo_lumo_gap_eV": {"r²SCAN+rVV10": 2.65, "HSE06-D3(BJ)": 3.71}}, {"state": "the adsorbed complex", "is": "a minimum off the path, the lowest that was found with the gas whole, which may lie at another site", "energy_eV": -0.34, "lengths_Å": {"Br73–Br74": 2.3, "Br73–F65": 2.72, "Br74–F67": 2.95}, "bonded_neighbours_Å": {"F65": "Ge47 1.75", "F67": "Ge49 1.75", "Br73": "Br74 2.30", "Br74": "Br73 2.30"}, "loewdin_charges_e": {"F65": -0.46, "F67": -0.46, "Br73": 0.1, "Br74": 0.08, "mean of all atoms": 0.03}, "gap_eV": {"r²SCAN+rVV10": 1.37, "HSE06-D3(BJ)": 1.73}, "dipole_e_Å": -1.68}, {"state": "the surface after the step", "is": "a minimum", "energy_eV": -0.63, "lengths_Å": {"Ge46–Br73": 2.45, "Ge39–Br74": 2.28, "Br73–Br74": 3.54, "Ge46–Ge39": 3.88}, "bonded_neighbours_Å": {"Ge39": "Br74 2.28, Br73 2.47, Ge48 2.47, Ge54 2.47", "Ge46": "F64 1.76, Ge37 2.42, Ge40 2.43, Br73 2.45", "Br73": "Ge46 2.45, Ge39 2.47", "Br74": "Ge39 2.28"}, "loewdin_charges_e": {"Ge39": 0.37, "Ge46": 0.69, "Br73": 0.1, "Br74": -0.05, "mean of all atoms": 0.03}, "gap_eV": {"r²SCAN+rVV10": 1.14, "HSE06-D3(BJ)": 1.52}, "band_edges_from_the_vacuum_eV": {"r²SCAN+rVV10": {"highest_filled": -6.52, "lowest_empty": -5.38}, "HSE06-D3(BJ)": {"highest_filled": -6.79, "lowest_empty": -5.26}}, "dipole_e_Å": -1.22, "other_bonds_since_the_reactants": "Ge39–Br73 formed, and Ge30–Ge39 parted"}]}, "structures": {"about": "Positions in Å of the reacting groups and the atoms that hold them, with the vacuum along +z. The minima and saddles are r²SCAN+rVV10's. The slab is periodic in its plane, so two bonded atoms may be printed a cell apart.", "the surface before the step": "Ge30 4.01 4.62 11.61; Ge37 2.01 8.08 14.07; Ge39 4.00 4.62 14.06; Ge40 6.01 8.08 14.06; Ge46 4.01 6.93 14.81; Ge48 6.01 3.46 14.81; Ge54 2.01 3.46 14.81; F64 4.01 6.92 16.55", "the surface after the step": "Ge30 4.01 4.61 12.06; Ge37 1.91 8.13 13.97; Ge39 4.01 3.86 15.99; Ge40 6.11 8.13 13.97; Ge46 4.00 7.63 15.08; Ge48 6.22 3.34 15.02; Ge54 1.80 3.34 15.02; F64 4.01 8.96 16.24; Br73 4.00 6.12 17.01; Br74 4.01 2.71 17.97"}, "notes_on_the_results": {"doubts": ["By the surface after the step, Ge30–Ge39 parted too. The equation doesn't show that, and the energies include it.", "In the surface after the step Br73 bridges Ge39 and Ge46, which the equation doesn't show."]}, "run_times": ["r²SCAN+rVV10 relaxation, with the learned potential PET-MAD choosing the steps, 8 runs (72 to 74 atoms): 61 to 525 s each on 16 vCPUs (AMD EPYC, Intel Xeon).", "r²SCAN+rVV10 single point, with a search for lower electronic states, 20 runs (72 to 74 atoms): 124 to 1,495 s each on 16 vCPUs (AMD EPYC, AMD EPYC 9755, Intel Xeon, Intel Xeon 6975P-C, Intel Xeon Platinum 8259CL, Intel Xeon Platinum 8488C).", "search for the step's paths with the learned potential PET-MAD and D3(BJ), 2 runs (74 atoms): 790 to 2,927 s each on 16 vCPUs (AMD EPYC).", "starts for a second search with the learned potential PET-MAD and D3(BJ), 2 runs (74 atoms): 159 to 237 s each on 8 vCPUs (AMD EPYC).", "searches for saddles and their ends with a learned potential, and not DFT, 2 runs (74 atoms): 48 to 225 s each on one shared H100.", "r²SCAN+rVV10 relaxation of a molecule in the DFT code, with the learned potential PET-MAD choosing the steps (2 atoms): 46 s on 8 vCPUs (Intel Xeon).", "r²SCAN+rVV10 single point of a molecule in the DFT code, with a search for lower electronic states (2 atoms): 60 s on 8 vCPUs (Intel Xeon).", "r²SCAN+rVV10 search for saddles and their ends in the DFT code, with the learned potential PET-MAD choosing the steps, 5 runs (74 atoms): 2,720 to 30,793 s each on 16 vCPUs (AMD EPYC, AMD EPYC 9755, Intel Xeon).", "search for the lowest product with the learned potential PET-MAD and D3(BJ) (74 atoms): 278 s on 16 vCPUs (AMD EPYC).", "rev-vdW-DF2 single point of a molecule in the DFT code, with a search for lower electronic states (2 atoms): 36 s on 8 vCPUs (Intel Xeon).", "RPBE single point of a molecule in the DFT code, with a search for lower electronic states (2 atoms): 22 s on 8 vCPUs (Intel Xeon).", "HSE06-D3(BJ) single point of a molecule in the DFT code, with a search for lower electronic states (2 atoms): 42 s on 8 vCPUs (Intel Xeon).", "rev-vdW-DF2 single point, with a search for lower electronic states, 3 runs (72 to 74 atoms): 89 to 396 s each on 16 vCPUs (AMD EPYC, Intel Xeon).", "RPBE single point, with a search for lower electronic states, 3 runs (72 to 74 atoms): 75 to 158 s each on 16 vCPUs (AMD EPYC, Intel Xeon).", "HSE06-D3(BJ) single point, with a search for lower electronic states (72 atoms): 1,541 s on 16 vCPUs (Intel Xeon).", "HSE06-D3(BJ) single point, with a search for lower electronic states, 2 runs (74 atoms): 24 to 26 s each on one H100.", "r²SCAN+rVV10 force constants by finite differences in the DFT code, 10 runs (72 to 74 atoms): 484 to 5,180 s each on 16 vCPUs (AMD EPYC, AMD EPYC 9755, Intel Xeon, Intel Xeon Platinum 8259CL).", "r²SCAN+rVV10 force constants by finite differences in the DFT code (2 atoms): 93 s on 8 vCPUs (Intel Xeon).", "ωB97M-V single point, with a search for lower electronic states (74 atoms): 66 s on one H100.", "single points on a second search's paths with the learned potential PET-MAD and D3(BJ) (74 atoms): 61 s on 4 vCPUs (AMD EPYC).", "rev-vdW-DF2 single points on 2 structures in the DFT code, with a search for lower electronic states (74 atoms): 363 s on 16 vCPUs (Intel Xeon 6975P-C).", "RPBE single points on 2 structures in the DFT code, with a search for lower electronic states (74 atoms): 277 s on 16 vCPUs (Intel Xeon 6975P-C).", "HSE06-D3(BJ) single points on 2 structures in the DFT code, with a search for lower electronic states (74 atoms): 51 s on one H100.", "rev-vdW-DF2 single points on 3 structures in the DFT code, with a search for lower electronic states (74 atoms): 1,305 s on 16 vCPUs (AMD EPYC 9755).", "RPBE single points on 3 structures in the DFT code, with a search for lower electronic states (74 atoms): 1,427 s on 16 vCPUs (AMD EPYC 9755).", "HSE06-D3(BJ) single points on 3 structures in the DFT code, with a search for lower electronic states (74 atoms): 94 s on one H100.", "single points of a molecule or a capped cluster in HSE06-D3(BJ), ωB97M-V, r²SCAN+rVV10, in a triple-zeta basis, in the DFT code, 4 runs (2 to 16 atoms): 5 to 111 s each on 8 vCPUs (AMD EPYC, AMD EPYC 9755).", "CCSD(T) of a molecule or a capped cluster in a triple-zeta basis, with MP2 in a quadruple-zeta one, in the DFT code (14 atoms): 39 s on 16 vCPUs (AMD EPYC).", "CCSD(T) of a molecule or a capped cluster in a triple-zeta basis, with MP2 in a quadruple-zeta one, in the DFT code (2 atoms): 7 s on 8 vCPUs (AMD EPYC 9755).", "CCSD(T) of a molecule or a capped cluster in a triple-zeta basis, with MP2 in a quadruple-zeta one, in the DFT code, 2 runs (16 atoms): 106 to 613 s each on 32 vCPUs (AMD EPYC 9755).", "search for open lines to the bond with the learned potential PET-MAD and D3(BJ) (74 atoms): 587 s on 16 vCPUs (AMD EPYC 9755).", "search for an intact product with the learned potential PET-MAD and D3(BJ) (74 atoms): 405 s on 16 vCPUs (AMD EPYC 9755)."]}